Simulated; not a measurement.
{"what": "the Si 2p and O 1s XPS lines at a defect", "defect": "a dangling bond on Si, backed by two Si and one O", "place": "0.5 Å into the Si from interface 4, the lower (001) face of Si under SiO₂", "stack": "Al₂O₃/SiO₂ on Si(001)", "series": ["XPS lines: the dangling bonds of one stack, in a stack of Al₂O₃/SiO₂ on Si(001)"], "model": "The clean cell has 283 atoms and is 10.9 × 10.9 Å in the plane. It repeats 16 Å of Si, 5 Å of amorphous SiO₂, 10 Å of amorphous Al₂O₃ and 5 Å of amorphous SiO₂, with no vacuum. The cell is a periodic stack of 16 Å of Si(001), at its own r²SCAN lattice in the plane, and 10 Å of amorphous Al₂O₃, of about 3.2 g/cm³, with 5 Å of amorphous SiO₂ between them on each side. The channel's two faces have 24 Si–O and 4 Si–H bonds, and 2 Si–Si between their own atoms. The film has just enough oxygen to close every shell. The learned potentials NEP89 and PET-MAD melted the film and cooled it over about 160 ps, with restraints that kept the faces' chosen bonds, the layers and a small dipole, and kept it from crystallising. It was chosen from several such quenches for a clean gap and a weak field in the channel, in r²SCAN. r²SCAN made and undid 12 defects in it, to let it settle, and relaxed its atoms and its period. A real interface has many local structures, and this is only one model.", "method": "XPS binding energies by ΔSCF in VASP 6.6.1, with plane waves to 420 eV and PAW potentials, in the screened hybrid HSE06, the meta-GGA r²SCAN and the GGA PBEsol, each self-consistent. A binding energy is the total energy with one core electron taken from one atom, less the ground state's, with the atoms held. The valence electrons relax about the hole. The hole is spherical and has no spin, and the other core electrons are frozen, so there are no multiplets, spin–orbit splittings, satellites or widths. The structures were relaxed beforehand in our DFT code's HSE06. The runs have the one k-point (¼, ¼, ¼). The electron leaves the cell, and the hole's periodic images are removed by this study's own solution of Komsa and Pasquarello's model, with the layers' calculated optical permittivities. That leaves a lone hole at its nearest interface, with the thick layer on each side going on for ever, and with any layer of under 8.5 Å between them as it is. No layer has free carriers. The defect has the lowest form that a search found near its site, from starts that were built by rule or proposed by learned potentials. It's named as it was built, and its bonds show what it became. Only a few of the added and near atoms have a hole. Most near ones were picked for a bond to an added atom or for the largest change of their potential in our DFT code, so they aren't typical. Each charge has the spin that a search for lower electronic states found in our DFT code, and keeps it with the hole. Of the charges that stayed at the defect, those given are up to three that HSE06 has lowest as the Fermi level crosses the gap of Si, with the one at its top, and the neutral one of a bare O vacancy. None under −4 was tried, and those over +4 only for some impurities and added protons. The defect's own images are removed by that model too, with static permittivities, and its cell is lined up with the clean stack at the far atoms. The PAW files are Al_GW, H, O and Si_GW. VASP's warning from BRMIX comes once, as a charged cell's run starts from neutral atoms' densities, and is harmless there. Where mixing didn't settle, a run went on by direct minimisation, and any error from FEXCP is that first try's.", "known_errors": "Against measurements, this study's HSE06 values (r²SCAN's at metals) were off on average by 0.32 eV (28.4%) in 55 shifts of atoms at interfaces or defects (with the right sign in 50 of the 51 of 0.3 eV or more), 0.33 eV (12.1%) in 16 shifts between layers (with the right sign in 16 of the 16 of 0.3 eV or more) and 0.42 eV (42% of a typical shift of 1 eV) in 38 lines counted from another element's or from a metal's Fermi level. Our marks are 25% with nine right signs in ten for each of the first two groups, and 0.5 eV for the third. By those, the first misses. Without GeO₂'s values, whose miss led us to change Ge's PAW file, the first group was 0.29 eV (26.6%) off, and the first misses. 49 more measured values have no calculated one. A measured peak's assignment to a bonding is itself often inferred, and some were measured on another shell, as Ga's and Ge's 3d. Of the shifts in the first two groups, Si's 36 were 0.20 eV (10.8%) off; O's 12 were 0.50 eV (32.1%) off. As a test of the frozen core, HSE06's shifts between gas molecules were set against all-electron ΔSCF in PySCF: Si 2p was, on average over 5 shifts, 0.26 eV (12%) too large; O 1s was, on average over 15 shifts, 0.02 eV (1%) off. In r²SCAN, a cell of twice the area moved six shifts in three clean stacks by up to 0.04 eV (4% of a shift of 1 eV), and a 4 × 4 mesh of k-points by up to 0.01. A shift between two layers includes this model's interface dipole. Its error can only be judged from the band offsets, which have the functional's own error too. In our DFT code's HSE06 its barrier for holes from Si into amorphous SiO₂, as a mean over its interfaces, is 0.74 eV (17%) under the median of 4 laboratories' measurements. Over this study's defects the size checks average 0.02, 0.03 and 0.07 eV at charges 0, ±1 and ±2 (about 9, 3 and 6% of the initial-state changes), though far-reaching forms have none. At ±3 and ±4, where few have one, the correction for the defect's images averages 0.4 eV (25%). No higher charge has one, so those are the least sure. ", "notes": ["An unpaired electron splits the lines of the atoms that it lies on, and the values are of the mean.", "A hole and its periodic images can pull an empty level under the filled ones, and the lowest state then has electrons in that level, which sudden photoemission need not put there. Where that happened or was likely, or the run didn't settle, the value is instead that of the state which direct minimisation reaches from the ground state's orbitals, with no empty bands, of which VASP warns. That is so in r²SCAN and PBEsol for O211 in the clean stack, and in PBEsol for O226 in the clean stack.", "No value is given where it wasn't run, as r²SCAN's hole had drawn electrons into an empty level. That is so in HSE06 for Si8 in charge +1 and Si8 in charge 0.", "No value is given where the hole pulls an empty level under the filled ones, and draws electrons into it, which sudden photoemission need not do. That is so in r²SCAN and PBEsol for Si8 in charge +1, O110 in charge +1 and Si8 in charge 0."], "conventions": "A shift is positive where the binding energy is higher, and counts from a layer's mean line in the clean stack: Si 2p from that of the Si and O 1s from that of the amorphous SiO₂ between interfaces 1 and 2. A mean line is that of the layer's regular inner atoms, with their mean initial state and the mean screening of up to three of them. A shift's initial-state part is that of the core's Kohn–Sham level in the ground state, and its final-state part is the rest, which comes from how the hole is screened. Each binding energy is calculated as a difference from the same line in a gas, and put on an absolute scale by the measured Si 2p at 107.3 eV in SiH₄ (as given in Ozaki, arXiv:1607.05544, 2016) and O 1s at 539.9 eV in H₂O (as given in Huang, J. Chem. Theory Comput., 20, 7990, 2024). A shift uses no measured value. The valence edge of Si is its bulk's, at the layer's middle in the clean stack, in each functional's own bands, and a crystal's includes spin–orbit coupling. Its distance from this cell's last filled level is our DFT code's, with r²SCAN's for PBEsol. A measurement from the Fermi level is higher by that level's height over the edge. An IAO charge is an atom's charge in our DFT code's intrinsic atomic orbitals, in HSE06, without the hole. Atoms keep their numbers in the clean stack. A depth counts from the plane that divides two layers, which an interface's own atoms can lie on either side of. Interface 1 is the upper (001) face of Si under SiO₂. Interface 2 is the first interface of SiO₂ with Al₂O₃. Interface 3 is the second interface of SiO₂ with Al₂O₃. Interface 4 is the lower (001) face of Si under SiO₂. Added atoms follow the last. A change is an atom's binding energy with the defect, less its own in the clean stack. Places in Å count from the defect's centre, with z across the layers. A size check is what a cell of twice the area, relaxed again, would add to a line's initial-state part, going by the potential at that atom in our DFT code's HSE06. The values don't include it.", "mean_lines_of_the_clean_stack": [{"line": "Si 2p", "layer": "Si", "inner_atoms": 61, "of_which_a_hole_counts_in_the_mean": 1, "shift_eV": "the zero", "Si 2p binding energy from the valence edge of Si, eV": {"HSE06": 99.16, "r²SCAN": 99.29, "PBEsol": 99.6}, "standard_deviation_of_their_initial_state_shifts_in_PBEsol_eV": 0.08, "slope_of_the_layer's_initial_state_shifts_along_z_in_PBEsol_eV_per_nm": 0.04, "part of the line that is screening by the other layers, in the continuum model, eV": 0.03}, {"line": "Si 2p", "layer": "amorphous SiO₂ between interfaces 1 and 2", "inner_atoms": 7, "of_which_a_hole_counts_in_the_mean": 3, "shift_eV": {"HSE06": 3.85, "r²SCAN": 3.94, "PBEsol": 3.55}, "Si 2p binding energy from the valence edge of Si, eV": {"HSE06": 103.02, "r²SCAN": 103.23, "PBEsol": 103.15}, "standard_deviation_of_their_initial_state_shifts_in_PBEsol_eV": 0.32, "slope_of_the_layer's_initial_state_shifts_along_z_in_PBEsol_eV_per_nm": 0.21, "part of the line that is screening by the other layers, in the continuum model, eV": -0.53}, {"line": "O 1s", "layer": "amorphous SiO₂ between interfaces 1 and 2", "inner_atoms": 14, "of_which_a_hole_counts_in_the_mean": 3, "shift_eV": "the zero", "O 1s binding energy from the valence edge of Si, eV": {"HSE06": 532.27, "r²SCAN": 532.56, "PBEsol": 532.7}, "standard_deviation_of_their_initial_state_shifts_in_PBEsol_eV": 0.19, "slope_of_the_layer's_initial_state_shifts_along_z_in_PBEsol_eV_per_nm": 0.21, "part of the line that is screening by the other layers, in the continuum model, eV": -0.49}, {"line": "O 1s", "layer": "amorphous Al₂O₃", "inner_atoms": 27, "of_which_a_hole_counts_in_the_mean": 3, "shift_eV": {"HSE06": -0.63, "r²SCAN": -0.63, "PBEsol": -0.6}, "O 1s binding energy from the valence edge of Si, eV": {"HSE06": 531.64, "r²SCAN": 531.94, "PBEsol": 532.1}, "standard_deviation_of_their_initial_state_shifts_in_PBEsol_eV": 0.4, "slope_of_the_layer's_initial_state_shifts_along_z_in_PBEsol_eV_per_nm": -0.15, "part of the line that is screening by the other layers, in the continuum model, eV": -0.06}, {"line": "Si 2p", "layer": "amorphous SiO₂ between interfaces 3 and 4", "inner_atoms": 6, "of_which_a_hole_counts_in_the_mean": 3, "shift_eV": {"HSE06": 3.67, "r²SCAN": 3.76, "PBEsol": 3.39}, "Si 2p binding energy from the valence edge of Si, eV": {"HSE06": 102.83, "r²SCAN": 103.06, "PBEsol": 102.99}, "standard_deviation_of_their_initial_state_shifts_in_PBEsol_eV": 0.39, "slope_of_the_layer's_initial_state_shifts_along_z_in_PBEsol_eV_per_nm": -0.55, "part of the line that is screening by the other layers, in the continuum model, eV": -0.54}, {"line": "O 1s", "layer": "amorphous SiO₂ between interfaces 3 and 4", "inner_atoms": 13, "of_which_a_hole_counts_in_the_mean": 3, "shift_eV": {"HSE06": -0.24, "r²SCAN": -0.24, "PBEsol": -0.21}, "O 1s binding energy from the valence edge of Si, eV": {"HSE06": 532.03, "r²SCAN": 532.32, "PBEsol": 532.48}, "standard_deviation_of_their_initial_state_shifts_in_PBEsol_eV": 0.26, "slope_of_the_layer's_initial_state_shifts_along_z_in_PBEsol_eV_per_nm": -0.55, "part of the line that is screening by the other layers, in the continuum model, eV": -0.61}], "the_same_atoms_in_the_clean_stack": [{"atom": "Si8", "place": "0.5 Å into the Si from interface 4", "bonds_angstrom": {"H118": 1.473, "O110": 1.648, "Si14": 2.326, "Si11": 2.363}, "iao_charge": 0.68, "Si 2p shift, eV": {"HSE06": 0.93, "r²SCAN": 0.98, "PBEsol": 0.84}, "parts_of_PBEsol's_shift_eV": {"initial_state": 0.24, "final_state": 0.6}}, {"atom": "O110", "place": "0.1 Å into the amorphous SiO₂ from interface 4", "bonds_angstrom": {"Si7": 1.627, "Si8": 1.648}, "bond_angles_degrees": [150], "iao_charge": -0.89, "O 1s shift, eV": {"HSE06": -1.38, "r²SCAN": -1.36, "PBEsol": -1.3}, "parts_of_PBEsol's_shift_eV": {"initial_state": -0.2, "final_state": -1.1}}], "with_the_defect": [{"charge": "+1", "net_spin_moment_mu_B": 0, "Fermi levels at which our DFT code's HSE06 has it lowest of the charges that stayed at the defect, in eV over the valence edge of Si where that layer comes nearest, in a gap of 1.13 eV": [0.0, 0.43], "place": "0.9 Å into the Si from interface 4", "broken_bonds_angstrom": {"Al153–O251": 2.53}, "atoms_with_a_hole": [{"atom": "Si8", "which": "0.0 Å from the defect's centre", "place": "0.9 Å into the Si from interface 4", "bonds_angstrom": {"O110": 1.609, "Si14": 2.292, "Si11": 2.298}, "bond_angles_degrees": [115, 116, 123], "iao_charge": 0.86, "size_check_eV": -0.02}, {"atom": "O110", "which": "1.6 Å from the defect's centre", "place": "at interface 4", "bonds_angstrom": {"Si8": 1.609, "Si7": 1.673}, "bond_angles_degrees": [139], "iao_charge": -0.85, "O 1s shift, eV": {"HSE06": -0.5}, "change_eV": {"HSE06": 0.88}, "size_check_eV": -0.01}], "near_atoms_angstrom": {"Si8": [0.0, 0.0, 0.0], "O110": [-0.95, -0.93, -0.9], "Si14": [-1.03, 1.82, 0.95], "Si11": [1.83, -1.05, 0.92], "Si7": [-2.12, -2.12, -0.71], "Si23": [-2.38, 0.31, 2.23], "Si24": [0.33, -2.35, 2.28], "O269": [2.48, 0.52, -2.32], "O135": [0.92, -1.31, -3.41], "Si16": [-1.02, -3.65, 0.81], "Si22": [0.43, 3.11, 2.27], "Si3": [2.78, -2.66, -0.55], "Si32": [-0.99, -0.97, 3.63], "Si19": [3.12, 0.4, 2.3], "Si5": [-2.61, 2.87, -0.44], "Si15": [-3.72, -1.01, 0.7], "Si124": [2.47, -0.94, -3.04]}, "PBEsol's initial-state changes of the near atoms' lines, with no hole, eV": {"Si8 2p": 1.56, "O110 1s": 1.06, "Si14 2p": 0.8, "Si11 2p": 0.59, "Si7 2p": 0.54, "Si23 2p": 0.54, "Si24 2p": 0.42, "O269 1s": 0.1, "O135 1s": 0.04, "Si16 2p": 0.29, "Si22 2p": 0.32, "Si3 2p": 0.32, "Si32 2p": 0.32, "Si19 2p": 0.3, "Si5 2p": 0.44, "Si15 2p": 0.34, "Si124 2p": -0.1}}, {"charge": "0", "net_spin_moment_mu_B": 1, "hirshfeld_spins_in_dft's_HSE06": {"Si8": 0.56}, "Fermi levels at which our DFT code's HSE06 has it lowest of the charges that stayed at the defect, in eV over the valence edge of Si where that layer comes nearest, in a gap of 1.13 eV": [0.43, 1.13], "place": "0.5 Å into the Si from interface 4", "atoms_with_a_hole": [{"atom": "Si8", "which": "0.0 Å from the defect's centre", "place": "0.5 Å into the Si from interface 4", "bonds_angstrom": {"O110": 1.651, "Si14": 2.329, "Si11": 2.347}, "bond_angles_degrees": [109, 109, 111], "iao_charge": 0.54, "size_check_eV": 0.0}, {"atom": "O110", "which": "1.7 Å from the defect's centre", "place": "0.1 Å into the amorphous SiO₂ from interface 4", "bonds_angstrom": {"Si7": 1.633, "Si8": 1.651}, "bond_angles_degrees": [150], "iao_charge": -0.88, "O 1s shift, eV": {"HSE06": -1.45, "r²SCAN": -1.43, "PBEsol": -1.37}, "parts_of_PBEsol's_shift_eV": {"initial_state": -0.08, "final_state": -1.29}, "change_eV": {"HSE06": -0.07, "r²SCAN": -0.07, "PBEsol": -0.06}, "parts_of_PBEsol's_change_eV": {"initial_state": 0.13, "final_state": -0.19}, "size_check_eV": 0.01}], "near_atoms_angstrom": {"Si8": [0.0, 0.0, 0.0], "O110": [-1.09, -1.09, -0.6], "Si14": [-1.13, 1.56, 1.31], "Si11": [1.61, -1.17, 1.25], "Si7": [-2.2, -2.25, -0.34], "O269": [2.47, 0.37, -2.13], "O135": [0.8, -1.46, -3.04], "Si23": [-2.5, 0.16, 2.61], "Si24": [0.23, -2.51, 2.63], "Si124": [2.36, -1.14, -2.7], "Si5": [-2.69, 2.69, -0.02], "Si3": [2.64, -2.78, -0.15], "Si22": [0.29, 2.92, 2.61], "Si19": [2.97, 0.21, 2.63], "O115": [-2.0, 3.21, -1.4], "O113": [3.0, -2.16, -1.63], "Si15": [-3.82, -1.18, 1.09]}, "PBEsol's initial-state changes of the near atoms' lines, with no hole, eV": {"Si8 2p": 0.21, "O110 1s": 0.13, "Si14 2p": 0.15, "Si11 2p": 0.01, "Si7 2p": 0.04, "O269 1s": 0.02, "O135 1s": 0.0, "Si23 2p": 0.05, "Si24 2p": -0.01, "Si124 2p": -0.01, "Si5 2p": 0.02, "Si3 2p": -0.01, "Si22 2p": 0.0, "Si19 2p": 0.0, "O115 1s": 0.0, "O113 1s": -0.01, "Si15 2p": 0.02}}], "median minutes for one hole on 32 CPUs, with each functional starting from the last one's orbitals": {"PBEsol": 4.6, "r²SCAN": 5.9, "HSE06": 26.4}, "run_times": ["single points of the ground state in VASP, in PBEsol, then r²SCAN, then HSE06, 3 runs (282 to 283 atoms): 2,971 to 9,574 s each on 32 vCPUs (AMD EPYC, Intel Xeon).", "single points with a core hole in VASP, in PBEsol, then r²SCAN, then HSE06, 20 runs (282 to 283 atoms): 1,588 to 4,909 s each on 32 vCPUs (AMD EPYC, Intel Xeon).", "single points with a core hole and no empty bands in VASP, from PBEsol's ground state, in PBEsol, then r²SCAN (283 atoms): 985 s on 32 vCPUs (AMD EPYC).", "single points with a core hole and no empty bands in VASP, from PBEsol's ground state, in PBEsol (283 atoms): 296 s on 32 vCPUs (AMD EPYC).", "single points with a core hole in VASP, in PBEsol, then r²SCAN, 2 runs (282 atoms): 1,044 to 1,401 s each on 32 vCPUs (AMD EPYC)."]}